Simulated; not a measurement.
{"formula": "WMo4", "space_group": "C2/m", "property": "relaxed structure and formation energy", "method": {"name": "r²SCAN", "program": "dft", "known_error": "On alloys and other crystals with few anions or none in our tests, it missed measured formation enthalpies by 0.05 eV per atom and volumes by 1.5% on average. Its competing phases and elements may have used one too. Put on one zero, their energies agreed within 0.13 meV per atom in nine of ten, but about one magnetic run in fifty ended in another state."}, "notes": ["A learned potential took the relaxation's first steps, and DFT finished it. No distortion of lower symmetry was looked for, except any that an order of spins or orbitals brings, so the crystal may be unstable against one.", "The values with spin–orbit coupling rest on a further run, with no atom moved. All the others leave it out.", "The hull is built from a list of measured and predicted phases of these elements, in the same method. Most of those were relaxed by a learned potential and then loosely by DFT, which in a few left the potential's cell as it was.", "In our tests the cohesive energies of 22 transition metals missed by 0.4 eV per atom on average, and a compound carries its elements' errors in proportion.", "The states at the Fermi level are averaged over about 0.1 eV.", "A label such as Mo1 counts that element's sites, in the structure's order.", "The formation energy is relative to bcc W and bcc Mo.", "Our list of phases has no other structure of this formula, so none was compared."], "structure": {"cell": {"a": 13.011, "b": 4.46, "c": 2.732, "beta": 98.06}, "sites": [["W", "2a", 0, 0, 0], ["Mo", "4i", 0.2, 0, 0.7997], ["Mo", "4i", 0.3999, 0, 0.5979]], "relaxed_in": "r²SCAN", "before_relaxation": {"source": "a calculated one from the Alexandria database", "space_group": "C2/m", "cell": {"a": 13.039, "b": 4.471, "c": 2.754, "beta": 98.1}, "sites": [["W", "2a", 0, 0, 0], ["Mo", "4i", 0.2, 0, 0.7996], ["Mo", "4i", 0.3998, 0, 0.5984]]}}, "values": {"formation_energy_eV_per_atom": 0.0, "energy_above_hull_meV_per_atom": 3, "cohesive_energy_eV_per_atom": 6.1, "band_gap_eV": 0.0, "states_at_fermi_level_per_eV_per_atom": 0.52, "unenhanced_sommerfeld_coefficient_mJ_per_K2_per_mol_of_atoms": 1.22, "density_g_per_cm3": 12.01, "volume_Å3_per_atom": 15.7, "magnetic_order": "none", "formation_energy_with_spin_orbit_eV_per_atom": 0.005, "band_gap_with_spin_orbit_eV": 0.0, "states_at_fermi_level_with_spin_orbit_per_eV_per_atom": 0.51, "dimensions_of_bonding": 3, "is_polar": false, "nearest_neighbours_Å": {"Mo–Mo": 2.73, "W–W": 2.73}, "neighbours": {"W": "2 W at 2.73 Å and 12 Mo (6 at 2.73 and 6 at 3.15 Å)", "Mo1": "12 Mo (7 at 2.73, 3 at 3.15 and 2 at 3.16 Å) and 2 W at 2.73 and 3.15 Å", "Mo2": "10 Mo (6 at 2.73, 1 at 3.15 and 3 at 3.16 Å) and 4 W (2 at 2.73 and 2 at 3.15 Å)"}, "lowest_mixture_of_other_formulas": [{"formula": "Mo", "share_of_atoms": 0.6}, {"formula": "WMo", "space_group": "Pm-3m", "share_of_atoms": 0.4, "formation_energy_eV_per_atom": -0.008, "structure_is_from": "OQMD"}], "energy_above_that_mixture_meV_per_atom": 3}, "notes_on_the_results": {"notes": ["The relaxed crystal is itself among the listed phases, one from Alexandria.", "No lower state came from starting with parallel spins."]}, "run_times": {"relaxation_and_ground_state": ["The learned potential PET-MAD, first guess at the structure, which DFT may not use (5 atoms): 10 s on 4 vCPUs (AMD EPYC).", "r²SCAN single point, 5 runs (5 atoms): from 4 s (400 k-points, light settings) to 9 s (400 k-points, spin-polarised, light settings) on 4 vCPUs (AMD EPYC), summing to 34 s.", "r²SCAN relaxation, 2 runs (5 atoms): 6 s (480 k-points, 6 steps) and 10 s (1,080 k-points, 4 steps) on 16 vCPUs (AMD EPYC).", "r²SCAN single point with band energies (5 atoms, 594 k-points, bands at 690 k-points): 7 s on 16 vCPUs (AMD EPYC).", "r²SCAN single point with density of states (5 atoms, 256 k-points, 2,048-point k-mesh for the density of states): 5 s on 16 vCPUs (AMD EPYC).", "r²SCAN+SOC single point with density of states (5 atoms, 256 k-points, 2,048-point k-mesh for the density of states): 20 s on 16 vCPUs (AMD EPYC).", "Together these used 16 vCPU-minutes."]}}